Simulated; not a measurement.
{"formula": "K3SmAs2S8", "space_group": "C2/c", "property": "relaxed structure and ground state", "method": {"name": "B3LYP", "program": "our DFT code", "in_general": "The crystal is relaxed with density functional theory in our DFT code, a plane-wave PAW code, using B3LYP, a hybrid functional that was fitted to molecules, with a fifth of exact exchange, with spin. DFT starts from a learned potential's guess (PET-MAD or PET-OMat) where that lies near the starting structure, and from the starting structure too where the guess goes far. A few collinear magnetic orders are tried wherever a moment survives, and the relaxation keeps the starting symmetry unless such an order lowers it. All this is at 0 K, for perfectly ordered crystals, without zero-point energy, spin–orbit coupling, a Hubbard U or long-range dispersion forces. Here r²SCAN relaxes each crystal first and searches its magnetic orders. B3LYP then relaxes it again on a coarser k-mesh, and its energy is corrected to the usual mesh by the change that r²SCAN shows between the two. In HSE06, where we tested it, that leaves an error of about 2 meV per atom in an insulator, and up to 20 in a metal. Where both functionals give a crystal no moments and a gap of over 0.15 eV, and r²SCAN shows that the coarser mesh displaces its structure, that is corrected in the same way.", "caveats": ["Sm's empty 4f level may really lie below the conduction band, and narrow the gap.", "Holding 4f in the core can leave false steps in formation energy against La and Lu, which keep it in the valence. We haven't measured them in B3LYP. A frozen 4f shell overstates the lanthanides' contraction. In our r²SCAN tests against measured cells, insulators' volumes were typically 2% too large with Pr or Nd and 1 to 2% too small with Dy to Tm, against 0.5% too large with Y, La or Lu.", "Our PAW files hold the 4f electrons of Sm in the core, as those of a trivalent ion, so its 4f moments and levels are left out unless a method treats that shell by name."]}, "notes": ["Sm is calculated as trivalent, with its 4f electrons held in the core, so their moment and levels are left out. Its PAW file is pslibrary's, regenerated by Quantum ESPRESSO 7.5's atomic code with an added f projector that was set by agreement with VASP."], "structure": {"cell": {"a": 10.684, "b": 19.934, "c": 9.216, "beta": 118.04}, "sites": [["K", "4a", 0, 0, 0], ["K", "4e", 0, 0.2491, 0.25], ["K", "4e", 0, 0.4991, 0.25], ["Sm", "4e", 0, 0.7431, 0.25], ["As", "8f", 0.2179, 0.3732, 0.1022], ["S", "8f", 0.0113, 0.354, 0.5255], ["S", "8f", 0.1842, 0.1796, 0.6613], ["S", "8f", 0.2003, 0.1732, 0.052], ["S", "8f", 0.247, 0.0199, 0.871]], "relaxed_in": "B3LYP", "starting_structure": "a measured one from the Crystallography Open Database", "before_relaxation": {"space_group": "C2/c", "cell": {"a": 10.374, "b": 18.823, "c": 8.848, "beta": 117.01}, "sites": [["K", "4a", 0, 0, 0], ["K", "4e", 0, 0.2362, 0.25], ["K", "4e", 0, 0.495, 0.25], ["Sm", "4e", 0, 0.743, 0.25], ["As", "8f", 0.218, 0.3769, 0.104], ["S", "8f", 0.0129, 0.3562, 0.5177], ["S", "8f", 0.1835, 0.1768, 0.6524], ["S", "8f", 0.2008, 0.1718, 0.0593], ["S", "8f", 0.2461, 0.0115, 0.8716]]}}, "values": {"volume_Å3_per_atom": 30.94, "density_g_per_cm3": 2.58, "formation_energy_eV_per_atom": -1.059, "band_gap_eV": 3.13, "least_direct_gap_eV": 3.28, "magnetic_order_without_4f_moments": "none"}, "measured": ["Measured at 220 K: a = 10.374 Å, b = 18.823 Å, c = 8.848 Å and β = 117.01° (Wu et al., Inorganic Chemistry, 2006; COD 4332844). The relaxed volume is 12.5% larger. In the measured cell, the relaxed fractional coordinates put every atom within 0.25 Å of its measured place."], "notes_on_the_results": {"notes": ["Relaxed K₃SmAs₂S₈: space group C2/c, 28 atoms in the primitive cell, 30.94 Å³ per atom, 2.58 g/cm³", "Neighbours: K1 has 8 S (4 at 3.21 to 3.39 and 4 at 3.97 to 4.02 Å). K2 has 8 S at 3.25 to 3.72 Å. K3 has 8 S at 3.29 to 3.81 Å [distorted KS₈ cube; 2 more S at 4.49 Å]. Sm has 8 S at 2.88 to 3.17 Å. As has 4 S (1 at 2.16, 2 at 2.19 and 1 at 2.20 Å) [AsS₄ tetrahedron, angles 105 to 113°]. S1 has 1 As at 2.20 Å, 1 Sm at 2.88 Å and 3 K (1 at 3.25, 1 at 3.62 and 1 at 3.81 Å). S2 has 1 As at 2.19 Å, 1 Sm at 2.90 Å and 2 K at 3.39 and 3.63 Å. S3 has 1 As at 2.19 Å, 2 Sm at 3.08 and 3.17 Å and 2 K at 3.72 and 3.97 Å. S4 has 1 As at 2.16 Å and 4 K at 3.21 to 3.40 Å. The shortest K–As distance is 3.92 Å.", "DFT ends in this structure both from the starting structure and from a learned potential's guess. Those two relaxations were in r²SCAN, from whose result B3LYP went on.", "Formation energy: −1.059 eV per atom, from bcc K (space group Im-3m), rhombohedral Sm (space group R-3m), grey As (space group R-3m) and orthorhombic S₈ (space group Fddd).", "Holding 4f in the core can leave false steps in formation energy against La and Lu, which keep it in the valence. We haven't measured them in B3LYP. A frozen 4f shell overstates the lanthanides' contraction. In our r²SCAN tests against measured cells, insulators' volumes were typically 2% too large with Pr or Nd and 1 to 2% too small with Dy to Tm, against 0.5% too large with Y, La or Lu. Sm's empty 4f level may really lie below the conduction band, and narrow the gap.", "Magnetism: no moments. Sm's 4f moment is left out, since its 4f electrons are held in the core.", "r²SCAN had relaxed the crystal to 28.16 Å³ per atom.", "Band gap (B3LYP): 3.13 eV, indirect, from the zone-boundary point k = (0, 1, 0) to Γ. The least direct gap is 3.28 eV, at Γ. On this structure r²SCAN's gap is 2.11 eV, and its least direct gap is 2.25 eV. Here k is in the reciprocal axes of the conventional cell."]}, "run_times": {"this_calculation": ["The learned potential PET-OMat, first guess at the structure, which DFT may not use (28 atoms): 13 s on 4 vCPUs (AMD EPYC).", "Our DFT code, r²SCAN single point, 4 runs (28 atoms): from 12 s to 17 s (both of those: 48 k-points) on 16 vCPUs (AMD EPYC), summing to 63 s.", "Our DFT code, r²SCAN single point (28 atoms, 6 k-points): 11 s on 4 vCPUs (AMD EPYC).", "Our DFT code, r²SCAN relaxation, 2 runs (28 atoms, 6 steps): 16 s (12 k-points) and 18 s (16 k-points) on 16 vCPUs (AMD EPYC).", "Our DFT code, B3LYP relaxation (28 atoms, 6 k-points, 9 steps): 14 min on 16 vCPUs (AMD EPYC).", "Our DFT code, r²SCAN single point with band energies, 2 runs (28 atoms, 16 k-points): 9 s (bands at 20 k-points) and 15 s (bands at 48 k-points) on 16 vCPUs (AMD EPYC).", "Our DFT code, B3LYP single point (28 atoms, 12 k-points): 70 s on 32 vCPUs (AMD EPYC).", "Together these used 5.0 vCPU-hours."]}}